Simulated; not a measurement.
{"formula": "CuMnGaTe4", "space_group": "P4_122", "property": "relaxed structure and formation energy", "method": {"name": "r²SCAN+rVV10", "program": "dft"}, "notes": ["A learned potential took the relaxation's first steps, and DFT finished it. No distortion of lower symmetry was looked for, except any that an order of spins or orbitals brings, so the crystal may be unstable against one.", "The values with spin–orbit coupling rest on a further run, with no atom moved and the spins started along c. All the others leave it out.", "The hull is built from a list of measured and predicted phases of these elements, in the same method. Most of those were relaxed by a learned potential and then loosely by DFT, which in a few left the potential's cell as it was.", "In our tests the cohesive energies of 22 transition metals missed by 0.4 eV per atom on average, and a compound carries its elements' errors in proportion.", "The states at the Fermi level are averaged over about 0.1 eV.", "A label such as Te1 counts that element's sites, in the structure's order.", "Our list of phases has no other structure of this formula, so none was compared.", "r²SCAN+rVV10 can give a metal moments that are too large, or that the real one lacks, and can choose the wrong order."], "values": {"formation_energy_eV_per_atom": -0.272, "energy_above_hull_meV_per_atom": 87, "cohesive_energy_eV_per_atom": 3.22, "band_gap_eV": 0.0, "states_at_fermi_level_per_eV_per_atom": 0.24, "unenhanced_sommerfeld_coefficient_mJ_per_K2_per_mol_of_atoms": 0.56, "density_g_per_cm3": 6.47, "volume_Å3_per_atom": 25.62, "magnetic_order": "ferromagnetic", "kind_of_order_is_decided_in_this_method": true, "net_moment_μB_per_formula_unit": 3.11, "formation_energy_with_spin_orbit_eV_per_atom": -0.271, "band_gap_with_spin_orbit_eV": 0.0, "states_at_fermi_level_with_spin_orbit_per_eV_per_atom": 0.26, "dimensions_of_bonding": 3, "is_polar": false, "nearest_neighbours_Å": {"Cu–Te": 2.54, "Mn–Te": 2.71, "Ga–Te": 2.78}, "neighbours": {"Cu": "4 Te at 2.54 Å [CuTe₄ tetrahedron]", "Mn": "6 Te (2 at 2.71, 2 at 2.73 and 2 at 2.75 Å) [MnTe₆ octahedron]", "Ga": "6 Te (4 at 2.78 and 2 at 2.84 Å) [GaTe₆ octahedron, angles 85 to 96°]", "Te1": "1 Cu at 2.54 Å, 2 Mn at 2.71 and 2.73 Å and 1 Ga at 2.84 Å", "Te2": "1 Cu at 2.54 Å, 1 Mn at 2.75 Å and 2 Ga at 2.78 Å"}, "shortest_distances_of_other_pairs_Å": {"Mn–Mn": 3.93, "Ga–Ga": 3.95}, "lowest_mixture_of_other_formulas": [{"formula": "CuGaTe2", "space_group": "I-42d", "share_of_atoms": 0.571, "formation_energy_eV_per_atom": -0.32, "structure_is_from": "the Materials Project"}, {"formula": "MnTe2", "space_group": "P-3m1", "share_of_atoms": 0.429, "formation_energy_eV_per_atom": -0.41, "structure_is_by_analogy": true}], "energy_above_that_mixture_meV_per_atom": 87}, "structure": {"cell": {"a": 8.014, "c": 11.168}, "sites": [["Cu", "4c", 0.2503, 0.2503, 0.375], ["Mn", "4a", 0, 0.2435, 0], ["Ga", "4b", 0.5, 0.2536, 0], ["Te", "8d", 0.0075, 0.2454, 0.7574], ["Te", "8d", 0.2422, 0.4857, -0.0011]], "relaxed_in": "r²SCAN+rVV10", "before_relaxation": {"source": "a calculated one from the Open Quantum Materials Database", "space_group": "P4_122", "cell": {"a": 8.04, "c": 11.252}, "sites": [["Cu", "4c", 0.2528, 0.2528, 0.375], ["Mn", "4a", 0, 0.238, 0], ["Ga", "4b", 0.5, 0.2487, 0], ["Te", "8d", 0.006, 0.239, 0.761], ["Te", "8d", 0.2354, 0.4775, 0.0017]]}}, "notes_on_the_results": {"notes": ["Through its 4 Te, Cu shares corners with 6 Mn and 6 Ga. Through its 6 Te, Mn shares edges with 2 Mn and 4 Ga, and corners with 6 Cu. Through its 6 Te, Ga shares edges with 4 Mn and 2 Ga, and corners with 6 Cu.", "The formation energy is relative to fcc Cu, antiferromagnetic δ-Mn (lower in r²SCAN+rVV10 than its usual form), α-Ga and trigonal Te.", "The MnTe₂ in the mixture lies 5 meV per atom below a measured form, which is in space group Pa-3 (COD 1011352)."], "on_the_method": {"known_error": "On compounds with a large volume per atom in our tests, it missed measured formation enthalpies by 0.06 eV per atom and volumes by 1.7% on average. Its competing phases and elements may have used any of our builds. Put on one zero, their energies agreed within 0.13 meV per atom in nine of ten, but about one magnetic run in fifty ended in another state."}}, "run_times": {"relaxation_and_ground_state": ["The learned potential PET-OMat, first guess at the structure, which DFT may not use (28 atoms): 10 s on 4 vCPUs (Intel Xeon).", "r²SCAN+rVV10 single point, 14 runs (spin-polarised): from 22 s (28 atoms, 18 k-points) to 5.4 min (56 atoms, 90 k-points) on 16 vCPUs (Intel Xeon), summing to 28 min.", "r²SCAN+rVV10 relaxation, 2 runs (28 atoms, 64 k-points, spin-polarised): 96 s (5 steps) and 3.6 min (4 steps) on 16 vCPUs (Intel Xeon).", "r²SCAN+rVV10 single point with band energies, 3 runs (28 atoms, 180 k-points, spin-polarised): from 2.1 min (bands at 16 k-points) to 3.5 min (bands at 24 k-points) on 16 vCPUs (Intel Xeon), summing to 9.0 min.", "r²SCAN+rVV10 single point with density of states (28 atoms, 32 k-points, 256-point k-mesh for the density of states, spin-polarised): 84 s on 16 vCPUs (Intel Xeon).", "r²SCAN+rVV10+SOC single point with density of states (28 atoms, 32 k-points, 256-point k-mesh for the density of states): 5.7 min on 16 vCPUs (Intel Xeon).", "Together these used 13 vCPU-hours."]}}